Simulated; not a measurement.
{"material": "amorphous Si₆₂Y₁₅Mg₁₄Al₉ oxynitride with 35% N", "family": "silicate, aluminate and oxynitride glasses", "design": {"Al": 9, "Mg": 14, "Sr": 0, "La": 0, "Y": 15, "Sc": 0, "Ta": 0, "Ti": 0, "nitrogen": 35}, "nominal_atomic_percent": {"Si": 24.99, "Y": 6.05, "Mg": 5.64, "Al": 3.63, "O": 38.8, "N": 20.89}, "method": "A learned potential (a NEP fitted to r²SCAN) cooled 16 melts of about 400 atoms from 4011 K at 7 K/ps in LAMMPS. Anions were kept from pairing in the melts, and any percentage of N in the name is of the anions. The densities and neighbours are the potential's, at 300 K, over the 16 that stayed amorphous. The mean coordination counts the anions around a cation, which lie within 2.4 Å of Al, 2.7 Å of Mg, 2.1 Å of Si and 3 Å of Y, or 0.1 Å more for nitrogen. The neighbours are counted in the same way. The rest are means over small cells, which the potential quenched faster. r²SCAN in the DFT code relaxed the atoms without spin, in a cell whose volume the potential had set, and HSE06 was run on the result. A gap lies between a cell's highest filled and lowest empty levels at Γ, so tail and defect states count. The formation energy is from the elements' crystals and O₂ and N₂ molecules, with no correction. The quench is many orders of magnitude faster than any real melt's, and the glass has no hydrogen or pores, so a deposited film may be denser or lighter. This composition may crystallise, unmix or lose nitrogen when it is really melted.", "check_against_measurements": {"summary": "This method's density was compared with 56 measurements on bulk silicate, aluminate and oxynitride glasses, of which 23 were new after the potential's last refit. It was 4% low on average and 11% low at worst, in the only glass with Ta, and a change between two glasses was off by 3.7% (root mean square). Only one glass had Ti, and every one with nitrogen also had Mg, Sr, Sc, Y or La. The number density is the same quantity over the known mean mass, so it has the same errors. No deposited film was compared, and nor was any gap, formation energy or coordination number.", "properties": {"density": {"bar": "met", "least_change_taken_as_resolved": "8%"}, "number density": {"bar": "met", "least_change_taken_as_resolved": "8%"}}}, "density_g_per_cm3": {"mean": 3.173, "standard_error": 0.012}, "atoms_per_nm3": {"mean": 80.012, "standard_error": 0.261}, "mean_coordination": {"mean": 4.498, "standard_error": 0.009}, "formation_energy_ev_per_atom": {"mean": -2.365, "standard_error": 0.008}, "r2scan_gap_ev": {"mean": 3.485, "standard_error": 0.066}, "hse06_gap_ev": {"mean": 4.394, "standard_error": 0.069}, "each_glass_density_g_per_cm3": [3.15, 3.225, 3.254, 3.156, 3.126, 3.18, 3.128, 3.239, 3.201, 3.141, 3.17, 3.119, 3.128, 3.191, 3.237, 3.118], "neighbours": {"Al": {"O": {"number": 2.754, "distance_angstrom": 1.811}, "N": {"number": 1.418, "distance_angstrom": 1.888}}, "Mg": {"O": {"number": 3.452, "distance_angstrom": 2.104}, "N": {"number": 1.31, "distance_angstrom": 2.204}}, "Si": {"O": {"number": 2.096, "distance_angstrom": 1.653}, "N": {"number": 1.905, "distance_angstrom": 1.726}}, "Y": {"O": {"number": 4.767, "distance_angstrom": 2.387}, "N": {"number": 1.739, "distance_angstrom": 2.506}}}, "small_cells": {"asked": 6, "relaxed": 6, "with_hse06": 6, "whose_relaxation_ended_early": 0, "with_crystalline_order": 0}, "run_times": ["a learned potential's quench at 7 K/ps in LAMMPS, 4 melts to a run, 4 runs (397 to 402 atoms): 3,800 to 3,827 s each on 4 vCPUs (AMD EPYC).", "a learned potential's quench of 6 small cells in LAMMPS (77 atoms): 382 s on 4 vCPUs (AMD EPYC).", "r²SCAN relaxation, 6 runs (77 to 82 atoms): 23 to 60 s each on 16 vCPUs (Intel Xeon).", "r²SCAN single point, 6 runs (77 to 82 atoms): 8 to 14 s each on 16 vCPUs (Intel Xeon).", "HSE06 single point, 6 runs (77 to 82 atoms): 20 to 37 s each on 16 vCPUs (Intel Xeon)."]}